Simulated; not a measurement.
{"film": "amorphous Ga–Zn oxide (Ga:Zn = 1:5)", "defect": "an oxygen vacancy", "method": "Plane-wave PAW DFT in VASP 6.6.1, with the potentials In_d, Ga_d_GW, Zn, O and H, at 450 eV, in a periodic amorphous cell of about 72 metal atoms, made self-consistent at the one k-point (¼, ¼, ¼). Each run begins with a rough one in PBEsol, which in a charged cell gives a BRMIX warning, as it starts from neutral atoms. Every run is a single point at a structure that r²SCAN relaxed in our DFT code, in a cell that a learned potential had quenched. A defect's structure is a minimum from a search about one site. It needn't be the lowest there, nor its charge the stable one. The cell has one defect for about 100 O, and a uniform background cancels any charge. Its O are matched to the perfect film's by the least movement, which also names any vacant site, and a distance from the defect is from the nearest of that site and its H. r²SCAN and LAK are meta-GGAs, and HSE06 is a screened hybrid. A shift is a core electron's binding energy, as XPS sees it, less its element's mean in the perfect cell. An initial-state shift has no hole, and is that of the depth of r²SCAN's 1s level, for the metals too. A shift with the hole comes from the cost in total energy of taking an electron from one atom's O 1s, In 3d, Ga 2p or Zn 2p shell and out of the cell, while the valence electrons relax, without spin, and the atoms and the other core electrons are held. That cost less the 1s level's depth is set against its mean over eight O, or two atoms of that metal, drawn at random from the perfect cell, and the difference is added to the initial-state shift. A defect's cell is aligned with the perfect one on the levels of the half of the atoms that lie furthest from the defect. The atoms described are any hydroxyl's O, the nearest metal to any H on metal and, where electrons are trapped, the nearby metal or pair of metals whose spheres gain most s electrons in r²SCAN. Beside an H, those must also match the metals that hold the electrons in our DFT code. If that leaves no O or no metal, the most changed one is added, which is that within 4 Å whose 1s level the defect moves most, up or down. In, Ga and Zn count as bonded to O within 2.65, 2.35 and 2.5 Å, and to H within 2.45, 2.2 and 2.25, and H to O within 1.3.", "film's_making": "The film is modelled by 7 cubic, periodic and stoichiometric cells of 150 atoms, with no surface and no hydrogen of their own. A learned potential cooled each from a melt, at 30 K/ps from 1,900 to 700 K, at no pressure. Most compositions were cooled more slowly, but those like this one then tend to crystallise. 1 more of this film's cells was dropped for beginning to crystallise. r²SCAN relaxed the cells to zero pressure, though a cube keeps a shear stress of about 1 GPa, and aged them: it put a vacancy (neutral, and +2) or a proton at each O, or a hydride beside each metal atom, relaxed, undid that and relaxed again, and kept any form that was over 0.04 eV lower with no O–O or metal–metal bond. A wider search can still find lower ones. A sputtered or ALD film isn't made so, and its structure may differ.", "known_errors": "An initial-state shift can have the wrong sign beside a defect: in our first 450 or so defects, r²SCAN's hole added 0.4 to 1.0 eV at a hydroxyl, and took 0.3 to 1.0 eV from a metal with trapped electrons, 0.2 ± 0.1 from a hydride's metal and 0.1 ± 0.2 from an O beside a vacancy. Beside a charged defect that was alone, with no free carriers, the shifts would be roughly 0.2 eV higher for each positive charge and lower for each negative one, which can be 100% of them, and that isn't added. The few drawn atoms leave the zero of the shifts with a hole unsure by about 0.04 eV, or 8% of a shift of 0.5 eV. In five defects' cells, a cutoff of 600 eV or four k-points moved r²SCAN's shifts by at most 0.01 eV, or 2% of their mean size. Between gases, such shifts were within about 5% of those of PySCF with all electrons, though each metal had only two or three gases. No larger cell was tried, and no second code has repeated a film.", "lab_check": "Against hydroxyls' measured O 1s shifts in eight crystalline hydroxides and oxyhydroxides, r²SCAN's were 14% (0.16 eV) off on average, mostly too small, which passes our bar of 25%. LAK's and HSE06's were 12% off. In amorphous InGaZnO₄, ZnGa₂O₄ and ZnAl₂O₄, seven separations of O 1s from a metal's line, less the same in that metal's own oxide, were 92% (0.23 eV) off in r²SCAN, which misses that bar, though the sources themselves scatter by 0.1 to 0.3 eV. The shifts of metal–metal bonds in GaSe and InSe had the right sign and were 33% too small, but are too few for a test. No shift at a vacancy or a hydride was checked.", "series": "XPS shifts: oxygen vacancies in amorphous Ga–Zn oxide (Ga:Zn = 1:5)", "cell": {"name": "cell 3, site 119", "atoms_with_no_defect": "Ga12 Zn60 O78", "side_Å": 12.41, "film's_density_g/cm³": 5.27}, "charge": "+2", "metals_about_the_vacant_site_in_the_perfect_film": "GaZn2", "atoms_within_4_Å_of_the_defect_or_described_below,_by_their_numbers_in_this_cell,_xyz_in_Å": "the vacant site: 0.00 0.00 0.00; O 134: -1.27 -0.57 -1.10; Ga 6: -1.75 0.20 0.54; Zn 17: 0.36 -1.34 -1.63; Zn 65: 1.02 2.22 0.22; O 135: -1.12 -0.01 2.28; O 133: -2.04 2.03 0.44; O 122: 0.37 2.59 -1.42; O 94: 1.55 1.88 1.88; Zn 51: 0.75 0.57 3.02; O 93: 1.65 -0.25 -2.70; O 146: 1.74 -2.61 -1.18; O 81: -3.34 -0.85 0.49; Zn 40: -1.56 2.95 -1.23; Zn 53: 2.07 1.67 -2.38; O 78: 3.36 1.44 -0.32; Zn 57: -3.08 -1.25 -1.57; Zn 23: -1.46 -1.84 2.93", "atoms": [{"line": "O 1s of atom 94", "is": "the most changed O within 4 Å", "neighbours_(and_how_many_O_each_metal_has)": "Zn at 1.77 Å (2 O), Zn at 1.91 Å (4 O), Zn at 1.92 Å (4 O)", "from_the_defect_Å": 3.07, "in_the_perfect_film": "Zn at 1.87 Å (4 O), Zn at 1.89 Å (4 O), Zn at 1.90 Å (4 O)", "moved_from_there_Å": 0.03, "initial-state_shift_in_r²SCAN_eV": -0.22, "of_which_the_change_from_the_perfect_film_eV": 0.64, "shift_with_the_hole_eV": {"r²SCAN": -0.2, "LAK": -0.2, "HSE06": -0.25}}, {"line": "Zn 2p of atom 65", "is": "the most changed metal within 4 Å", "neighbours": "O at 1.77 and 1.80 Å; nearest metal Zn at 2.86 Å", "from_the_defect_Å": 2.45, "in_the_perfect_film": "O at 1.87, 1.92, 1.98 and 2.34 Å; nearest metal Zn at 2.75 Å", "moved_from_there_Å": 0.58, "initial-state_shift_in_r²SCAN_eV": 1.58, "of_which_the_change_from_the_perfect_film_eV": 1.73, "shift_with_the_hole_eV": {"r²SCAN": 1.11, "LAK": 1.14, "HSE06": 1.14}}], "other_atoms_within_4_Å": {"columns": "the atom (and its neighbours), its distance from the defect in Å, its initial-state shift in r²SCAN, and the change in that from the perfect film, in eV", "rows": ["O 134 (GaZn2, was GaZn3) 1.77 0.33 0.07", "Ga 6 (4 O) 1.84 0.24 0.40", "Zn 17 (4 O) 2.14 0.50 0.95", "O 135 (GaZn3) 2.54 0.41 0.18", "O 133 (GaZn2) 2.91 0.09 0.23", "O 122 (Zn4) 2.97 0.24 0.50", "Zn 51 (4 O) 3.17 -0.39 0.17", "O 93 (Zn4) 3.17 0.10 0.24", "O 146 (Zn4) 3.35 -0.05 0.18", "O 81 (Ga2Zn2) 3.48 0.40 -0.37", "Zn 40 (4 O) 3.55 0.44 0.11", "Zn 53 (5 O, was 4 O) 3.57 0.06 0.08", "O 78 (Zn4) 3.67 -0.01 0.05", "Zn 57 (4 O) 3.68 0.67 0.31", "Zn 23 (4 O) 3.76 -0.02 0.00"]}, "initial-state_shifts_in_r²SCAN_of_the_cell's_77_O": {"mean_change_from_the_perfect_film_of_the_9_within_4_Å_eV": 0.19, "greatest_eV": {"here": 1.21, "at_the_same_sites_in_the_perfect_film": 0.77}, "number_over_+0.8_eV": {"here": 1, "at_the_same_sites_in_the_perfect_film": 0}}, "rough_addition_to_the_shifts_beside_the_defect_if_it_were_alone,_with_no_background_or_free_carriers,_as_a_point_charge_in_the_film's_calculated_static_permittivity_eV": 0.48, "mean_seconds_for_one_hole_on_16_vCPUs,_with_the_last_two_starting_from_r²SCAN's_orbitals": {"the start in PBEsol": 210, "r²SCAN": 242, "LAK": 376, "HSE06": 2252}, "run_times": ["r²SCAN ground state, with core levels and field gradients, in VASP, 2 runs (149 to 150 atoms): 329 to 432 s each on 16 vCPUs (AMD EPYC).", "single points with a core hole in r²SCAN, then LAK, then HSE06, in VASP, 2 runs (149 atoms): 2,572 to 3,591 s each on 16 vCPUs (AMD EPYC, Intel Xeon).", "LAK ground state, with core levels and field gradients, in VASP (149 atoms): 506 s on 16 vCPUs (AMD EPYC).", "HSE06 ground state, with core levels and field gradients, in VASP (149 atoms): 2,345 s on 16 vCPUs (AMD EPYC)."]}